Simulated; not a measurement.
{"formula": "YSc5In2", "space_group": "Pbam", "property": "plasma frequency and Fermi velocity", "method": {"name": "r²SCAN", "program": "The DFT code and BoltzTraP2 26.3.1", "known_error": "In our tests on 28 metals, its plasma frequencies missed the measured ones by 13% in the median and were mostly too high, most of all in the magnets Fe and FeSn, at 1.7 and 2.6 times the measured."}, "notes": ["BoltzTraP2 interpolated the bands from 1690 irreducible k-points. The sums over the Fermi surface are at 300 K, without spin–orbit coupling. The plasma frequency is Drude's, unscreened. All electrons are taken to have one mean free path λ, which isn't calculated. Correlations that make electrons heavier are left out.", "These are the figures of the magnetic order that is given, and can change much with that order.", "The remaining notes are on the crystal's structure and ground state.", "r²SCAN can give a metal moments that are too large, or that the real one lacks, and can choose the wrong order."], "structure": {"cell": {"a": 6.493, "b": 13.001, "c": 4.581}, "sites": [["Y", "2a", 0, 0, 0], ["Sc", "2c", 0, 0.5, 0], ["Sc", "4g", 0.0026, 0.2543, 0], ["Sc", "4h", 0.2441, 0.6287, 0.5], ["In", "4h", 0.2479, 0.3731, 0.5]], "relaxed_in": "r²SCAN", "starting_structure": "a calculated one from the Alexandria database"}, "values": {"plasma_frequency_eV": 2.36, "rms_fermi_velocity_1e5_m_per_s": 2.74, "resistivity_times_mean_free_path_1e-16_ohm_m2": 27.3, "lowest_plasma_frequency_eV": 2.3, "highest_plasma_frequency_eV": 2.46, "resistivity_times_mean_free_path_along_best_axis_1e-16_ohm_m2": 24.7, "resistivity_times_mean_free_path_along_worst_axis_1e-16_ohm_m2": 29.5, "spin_polarisation_of_current_percent": 22}, "ground_state": {"method": "r²SCAN", "program": "dft", "energy_above_hull_meV_per_atom": 33, "magnetic_order": "ferromagnetic"}, "notes_on_the_results": {"notes": ["The plasma frequency is 2.46 eV along c, 2.31 along a and 2.30 along b, with a root mean square of 2.36.", "The resistivity times λ is 24.7 × 10⁻¹⁶ Ω m² along c, 28.1 along a and 29.5 along b, with a harmonic mean of 27.3.", "The mean plasma frequency is 1.84 eV for the majority spin and 1.47 eV for the minority spin, which add in squares. In these sums the two spins have 0.59 and 0.09 states per eV and atom, with root-mean-square velocities of 2.30 and 4.64 × 10⁵ m/s. With one relaxation time, the current's spin polarisation is 22%, in favour of the majority spin."]}, "run_times": {"this_property": ["r²SCAN single point with band energies, 11 runs (16 atoms, 240 k-points, spin-polarised): from 35 s (bands at 42 k-points) to 1.9 min (bands at 632 k-points) on 16 vCPUs (AMD EPYC), summing to 16 min.", "BoltzTraP2, band interpolation and Boltzmann transport, 5 runs (16 atoms): from 4 s (21 bands, 42 irreducible k-points) to 32 s (23 bands, 1,690 irreducible k-points) on 4 vCPUs, summing to 57 s.", "Together these used 4.3 vCPU-hours."]}}